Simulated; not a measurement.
{"property": "binding energies and charge levels of a defect pair", "host": "wurtzite AlN", "formula": "AlN", "space_group": "P6_3mc", "defect": "Ga on a site of Al next to an interstitial N", "symbol": "Ga_Al–N_i", "method": "The defects' values and the gaps are calculated by DFT, and not measured. The main ones are the hybrid HSE06's, with PBE0's and r²SCAN's beside them where those were obtained. The program is the DFT code, a plane-wave PAW code, at 420 eV, with one mean-value k-point in each supercell. In every functional the cell is held at r²SCAN's lattice, and the host's sites and the distances between them are r²SCAN's. At each charge r²SCAN relaxed many starts in the small cell (sites, bonds made or broken, spins and random moves), and the best of those in the main cell. HSE06 then relaxed the best few at the charges that might be stable, with further starts where a carrier might settle on one atom. PBE0, whose gap is wider, relaxed HSE06's lowest states again. Charged cells have Kumagai and Oba's correction (Phys. Rev. B 89, 195205), by our own code, with the static permittivity. Band edges are the perfect crystal's in the same functional, a hybrid's from a coarse mesh plus r²SCAN's change to a fine one, and they aren't shifted to the measured gap. As a check of the size, r²SCAN's lowest structures were relaxed again in the large cell. There is no spin–orbit coupling, dispersion term or vibrational energy. Each run's spin is collinear and fixed. Open shells with no net spin were tried only on dangling bonds in a covalent crystal, or where some moments had turned over by themselves. Holes on separate anions were mostly tried only with parallel spins, so their net spin is undecided.", "known_error": "Against 60 measured levels of pairs, most of them in Si and none a deep one in an oxide, this method's HSE06 missed by 0.09 eV on average and by at most 0.42, so close levels or spins may be in the wrong order, and 14 of the 60 came out metastable or at or beyond a band's edge. Against 18 measured binding energies HSE06 missed by 0.21 eV on average and by at most 0.74, nearly always binding too strongly. Other functionals' values weren't checked against measurements. Levels in wide-gap oxides and nitrides are probably less sure, since they move with the share of exact exchange. The large cell moved about 95% of r²SCAN's levels and bindings by 0.09 eV or less, though it tends to move a layered host's further. Searching 61 defects again, with three times the random moves, found a lower state in HSE06 for 5 of them, by 0.2 to 0.5 eV, and at 7 of 183 stable charges.", "definitions": "The two parts are nearest neighbours of their kinds of site, and an interstitial lies beside its partner or on an atom beside it. A binding energy is the separate parts' energy less the pair's, so it's positive where they attract. At a fixed charge the parts share it in the cheapest way that their counted states allow, which may leave a hole (h⁺) or an electron (e⁻) to the crystal. At a given Fermi level each has its own stable charge, and electrons come and go at that level. A neutral defect is the lowest of its neutral state and its charged ones with their carriers given to the crystal, at the band's edge or self-trapped. Each charge has the lowest sites, shape and spin that were found for it, so a level may join states on unlike sites. Levels are thermodynamic. Stable charges, structures and unlabelled values are HSE06's. A level at or just beyond an edge is of a localised state, and may lie inside the real gap, above all where HSE06's is too narrow. Another functional's values are for the same charges, from its own valence band, and may lie outside its own gap. They're left out where no such state was obtained in it, or its lowest isn't counted. A state isn't counted if a carrier has over 30% of its weight spread on the far half of the atoms, so shallow, hydrogen-like levels are missing, and such a donor or acceptor shows as charged across the gap. Nor is one in which the host breaks down at an extreme charge, by joining its anions with more holes than the parts bring or by further atoms leaving their sites, though most that have a milder charge's shape do count, as do most pairs with v_O at +2. Such states weren't searched in full. A state's energy is its cell's less the perfect cell's, with its electrons exchanged at the valence band's top and no reservoir for its atoms. Its nearest atoms are in Å from its middle. An atom's moment is the spin in its share of the cell, which can be a neighbour's dangling bond's. A small v is a vacancy.", "notes_with_values_in_HSE06_unless_they_name_another_method": [], "band_gap_eV": {"HSE06": 5.6, "PBE0": 6.32, "r2SCAN": 4.88}, "binding_energies": {"at_fixed_charge": [{"reaction": "Ga_Al(0) + N_i(+3) → Ga_Al–N_i(+3)", "binding_eV": {"HSE06": 0.29, "PBE0": 0.28, "r2SCAN": 0.32, "r2SCAN_in_the_large_cell": 0.29}}, {"reaction": "Ga_Al(0) + N_i(+2) → Ga_Al–N_i(+2)", "binding_eV": {"HSE06": 0.18, "PBE0": 0.18, "r2SCAN": 0.14, "r2SCAN_in_the_large_cell": 0.17}}, {"reaction": "Ga_Al(0) + N_i(+1) → Ga_Al–N_i(+1)", "binding_eV": {"HSE06": -0.01, "PBE0": -0.01, "r2SCAN": 0.0, "r2SCAN_in_the_large_cell": 0.01}}, {"reaction": "Ga_Al(0) + N_i(0) → Ga_Al–N_i(0)", "binding_eV": {"HSE06": -0.08, "PBE0": -0.08, "r2SCAN": -0.06, "r2SCAN_in_the_large_cell": -0.05}}, {"reaction": "Ga_Al(0) + N_i(-1) → Ga_Al–N_i(-1)", "binding_eV": {"HSE06": -0.06, "PBE0": -0.06, "r2SCAN": -0.05, "r2SCAN_in_the_large_cell": -0.05}}, {"reaction": "Ga_Al(0) + N_i(-3) → Ga_Al–N_i(-3)", "binding_eV": {"HSE06": 0.01, "PBE0": 0.01, "r2SCAN": 0.02, "r2SCAN_in_the_large_cell": 0.06}}], "by_fermi_level_in_HSE06": [{"fermi_level": "the valence band's top", "reaction": "Ga_Al(0) + N_i(+3) → Ga_Al–N_i(+3)", "binding_eV": {"HSE06": 0.29}}, {"fermi_level": "mid-gap", "reaction": "Ga_Al(0) + N_i(-1) → Ga_Al–N_i(-1)", "binding_eV": {"HSE06": -0.06}}, {"fermi_level": "the conduction band's bottom", "reaction": "Ga_Al(0) + N_i(-3) → Ga_Al–N_i(-3)", "binding_eV": {"HSE06": 0.01}}], "between_neutral_defects_in_HSE06": {"binding_eV": {"HSE06": -0.08}, "with_their_carriers_in_the_crystal": []}}, "stable_charges_in_HSE06": [3, 2, 1, 0, -1, -3], "charge_transition_levels": [{"transition": "(+3/+2)", "above_valence_band_eV": {"HSE06": 0.21, "PBE0": 0.57, "r2SCAN": -0.35, "r2SCAN_in_the_large_cell": -0.37}, "below_conduction_band_in_HSE06_eV": 5.39}, {"transition": "(+2/+1)", "above_valence_band_eV": {"HSE06": 0.71, "PBE0": 1.08, "r2SCAN": 0.12, "r2SCAN_in_the_large_cell": 0.12}, "below_conduction_band_in_HSE06_eV": 4.88}, {"transition": "(+1/0)", "above_valence_band_eV": {"HSE06": 2.29, "PBE0": 2.67, "r2SCAN": 1.76, "r2SCAN_in_the_large_cell": 1.77}, "below_conduction_band_in_HSE06_eV": 3.31}, {"transition": "(0/-1)", "above_valence_band_eV": {"HSE06": 2.69, "PBE0": 3.07, "r2SCAN": 2.12, "r2SCAN_in_the_large_cell": 2.13}, "below_conduction_band_in_HSE06_eV": 2.91}, {"transition": "(-1/-3)", "above_valence_band_eV": {"HSE06": 4.98, "PBE0": 5.36, "r2SCAN": 4.37, "r2SCAN_in_the_large_cell": 4.37}, "below_conduction_band_in_HSE06_eV": 0.62}], "levels_of_metastable_charges_between": [{"transition": "(-2/-3)", "above_valence_band_eV": {"HSE06": 4.2, "r2SCAN": 3.72}, "below_conduction_band_in_HSE06_eV": 1.39}], "parts_alone": {"Ga_Al": {"stable_charges_in_HSE06": [0], "charge_transition_levels": []}, "N_i": {"stable_charges_in_HSE06": [3, 2, 1, 0, -1, -3], "charge_transition_levels": [{"transition": "(+3/+2)", "above_valence_band_eV": {"HSE06": 0.1, "PBE0": 0.47, "r2SCAN": -0.53, "r2SCAN_in_the_large_cell": -0.49}, "below_conduction_band_in_HSE06_eV": 5.5}, {"transition": "(+2/+1)", "above_valence_band_eV": {"HSE06": 0.52, "PBE0": 0.89, "r2SCAN": -0.03, "r2SCAN_in_the_large_cell": -0.04}, "below_conduction_band_in_HSE06_eV": 5.08}, {"transition": "(+1/0)", "above_valence_band_eV": {"HSE06": 2.23, "PBE0": 2.6, "r2SCAN": 1.7, "r2SCAN_in_the_large_cell": 1.7}, "below_conduction_band_in_HSE06_eV": 3.37}, {"transition": "(0/-1)", "above_valence_band_eV": {"HSE06": 2.71, "PBE0": 3.09, "r2SCAN": 2.13, "r2SCAN_in_the_large_cell": 2.14}, "below_conduction_band_in_HSE06_eV": 2.89}, {"transition": "(-1/-3)", "above_valence_band_eV": {"HSE06": 5.01, "PBE0": 5.4, "r2SCAN": 4.4, "r2SCAN_in_the_large_cell": 4.42}, "below_conduction_band_in_HSE06_eV": 0.58}], "levels_of_metastable_charges_between": [{"transition": "(-2/-3)", "above_valence_band_eV": {"HSE06": 4.2, "r2SCAN": 3.72}, "below_conduction_band_in_HSE06_eV": 1.39}]}}, "states": [{"method": "HSE06", "charge": 3, "stable_for_fermi_levels_eV": [0.0, 0.21], "net_spin_μB": 0, "structure": "One Ga lies 0.54 Å from a 4-fold site of Al, with 3 N at 1.85 to 1.86 Å. One N lies 0.76 Å from a 4-fold site of N, with 1 N at 1.10 Å. Those two atoms are 2.46 Å apart. Of the host's other atoms, these have drawn together: Al–N from 3.08 to 2.07 Å. Of the host's other atoms, these have drawn apart: Al–N from 1.89 to 2.61 Å and Al–N from 1.90 to 2.80 Å.", "energy_eV": {"HSE06": -3625.718}, "of_which_Kumagai_Oba_correction_eV": 2.031, "nearest_atoms": ["N -0.75 -0.74 -0.63", "Ga 0.75 0.74 0.63", "N -1.60 -0.25 -0.13", "N 0.32 2.35 -0.18", "N 0.32 0.49 2.42", "N 1.94 -0.44 -0.18", "Al -1.23 -0.42 -2.90", "Al -1.23 -2.73 0.62", "N -1.24 -2.25 -2.71"], "next_state_found": {"method": "HSE06", "higher_by_eV": {"HSE06": 0.11}, "net_spin_μB": 0, "structure": "One Ga lies 0.48 Å from a 4-fold site of Al, with 3 N at 1.85 to 1.86 Å. One N lies 0.82 Å from a 4-fold site of N, with 1 N at 1.11 Å and 1 Al at 1.94 Å. Those two atoms are 2.76 Å apart. Of the host's other atoms, these have drawn together: Al–N from 3.08 to 2.07 Å. Of the host's other atoms, these have drawn apart: Al–N from 1.90 to 3.03 Å."}}, {"method": "HSE06", "charge": 2, "stable_for_fermi_levels_eV": [0.21, 0.71], "net_spin_μB": 1, "structure": "One Ga lies 0.42 Å from a 4-fold site of Al, with 3 N at 1.86 to 1.87 Å. One N lies 0.74 Å from a 4-fold site of N, with 1 N at 1.17 Å and 1 Al at 1.95 Å. Those two atoms are 2.43 Å apart. Of the host's other atoms, these have drawn together: Al–N from 3.08 to 2.27 Å. Of the host's other atoms, these have drawn apart: Al–N from 1.90 to 2.94 Å. Its largest moments, in μB, are 0.56 on N and 0.26 on N.", "energy_eV": {"HSE06": -3625.512}, "of_which_Kumagai_Oba_correction_eV": 0.956, "nearest_atoms": ["N 0.92 -0.40 -0.70", "Ga -0.92 0.40 0.70", "N 1.31 -0.92 0.27", "N -0.59 2.06 -0.07", "N -2.17 -0.73 -0.07", "N -0.57 0.19 2.53", "Al 0.92 -0.68 -2.63", "Al 2.80 0.33 0.74", "N 2.55 0.20 -2.60", "N -0.68 0.24 -2.66"], "next_state_found": {"method": "HSE06", "higher_by_eV": {"HSE06": 0.09}, "net_spin_μB": 1, "structure": "One Ga lies 0.41 Å from a 4-fold site of Al, with 4 N at 1.86 to 2.42 Å. One N lies 0.62 Å from a 4-fold site of N, with 1 N at 1.17 Å and 1 Al at 1.92 Å. Those two atoms are 2.42 Å apart. Of the host's other atoms, these have drawn together: Al–N from 3.08 to 2.29 Å. Of the host's other atoms, these have drawn apart: Al–N from 1.89 to 2.84 Å. Its largest moments, in μB, are 0.42 on N and 0.41 on N."}}, {"method": "HSE06", "charge": 1, "stable_for_fermi_levels_eV": [0.71, 2.29], "net_spin_μB": 2, "structure": "One Ga lies 0.31 Å from a 4-fold site of Al, with 4 N at 1.89 to 1.96 Å. One N lies 0.63 Å from a 4-fold site of N, with 1 N at 1.26 Å, 1 Al at 1.90 Å and 1 Ga at 1.96 Å. Those two atoms are 1.96 Å apart. Of the host's other atoms, these have drawn apart: Al–N from 1.90 to 2.71 Å. Its largest moments, in μB, are 0.84 on N and 0.78 on N.", "energy_eV": {"HSE06": -3624.798}, "of_which_Kumagai_Oba_correction_eV": 0.294, "nearest_atoms": ["N 0.71 -0.41 -0.53", "Ga -0.71 0.41 0.53", "N 1.56 -0.91 0.25", "N -2.10 -0.67 -0.14", "N -0.48 2.16 -0.14", "Al 1.04 -0.61 -2.40", "N -0.44 0.25 2.42", "Al 2.92 0.34 0.63", "N -0.54 0.31 -2.71", "Al 1.17 -2.72 0.62"], "next_state_found": {"method": "HSE06", "higher_by_eV": {"HSE06": 0.1}, "net_spin_μB": 2, "structure": "One Ga lies 0.37 Å from a 4-fold site of Al, with 4 N at 1.90 to 1.97 Å. One N lies 0.65 Å from a 4-fold site of N, with 1 N at 1.26 Å and 2 Al at 1.88 Å. Those two atoms are 2.70 Å apart. Of the host's other atoms, these have drawn apart: Al–N from 1.89 to 2.60 Å and N–Al from 1.89 to 2.62 Å. Its largest moments, in μB, are 0.84 on N and 0.78 on N."}}, {"method": "HSE06", "charge": 0, "stable_for_fermi_levels_eV": [2.29, 2.69], "net_spin_μB": 1, "structure": "One Ga lies on a 4-fold site of Al, with 4 N at 1.90 to 1.92 Å. One N lies 0.75 Å from a 4-fold site of N, with 1 N at 1.36 Å, 2 Al at 1.83 to 2.25 Å and 1 Ga at 1.90 Å. Those two atoms are 1.90 Å apart. Of the host's other atoms, these have drawn apart: Al–N from 1.89 to 2.58 Å. Its largest moments, in μB, are 0.60 on N and 0.21 on N.", "energy_eV": {"HSE06": -3622.508}, "of_which_Kumagai_Oba_correction_eV": 0, "nearest_atoms": ["Ga 0.76 0.57 0.03", "N -0.76 -0.57 -0.03", "N -1.46 -0.13 -1.11", "Al -0.95 -2.39 0.03", "N 2.19 -0.42 -0.74", "N 0.53 2.33 -0.71", "N 0.62 0.55 1.95", "Al -1.02 -0.40 2.20", "Al -2.77 0.63 -0.09", "N -1.01 -2.30 1.90"], "next_state_found": {"method": "HSE06", "higher_by_eV": {"HSE06": 0.03}, "net_spin_μB": 1, "structure": "One Ga lies 0.31 Å from a 4-fold site of Al, with 4 N at 1.88 to 1.93 Å. One N lies 0.81 Å from a 4-fold site of N, with 1 N at 1.35 Å and 3 Al at 1.83 to 2.20 Å. Those two atoms are 2.51 Å apart. Of the host's other atoms, these have drawn apart: Al–N from 1.89 to 2.55 Å and N–Al from 1.89 to 2.52 Å. Its largest moments, in μB, are 0.61 on N and 0.23 on N."}}, {"method": "HSE06", "charge": -1, "stable_for_fermi_levels_eV": [2.69, 4.98], "net_spin_μB": 0, "structure": "One Ga lies on a 4-fold site of Al, with 4 N at 1.86 to 1.94 Å. One N lies 0.92 Å from a 4-fold site of N, with 1 N at 1.48 Å and 4 Al at 1.75 to 2.05 Å. Those two atoms are 2.93 Å apart. Of the host's other atoms, these have drawn apart: Al–N from 1.89 to 2.89 Å.", "energy_eV": {"HSE06": -3619.815}, "of_which_Kumagai_Oba_correction_eV": 0.091, "nearest_atoms": ["N 0.00 0.20 1.45", "Ga 0.00 -0.20 -1.45", "N 0.00 -0.75 0.32", "Al 0.00 1.95 1.36", "N 0.00 1.68 -1.90", "N -1.63 -1.11 -1.98", "N 1.63 -1.11 -1.98", "Al 0.00 -0.11 3.43", "Al -1.56 -1.10 1.24", "Al 1.56 -1.10 1.23", "N 0.00 1.83 3.26"], "next_state_found": {"method": "HSE06", "higher_by_eV": {"HSE06": 0.05}, "net_spin_μB": 0, "structure": "One Ga lies 0.36 Å from a 4-fold site of Al, with 4 N at 1.80 to 1.96 Å. One N lies 0.91 Å from a 4-fold site of N, with 1 N at 1.48 Å, 1 Ga at 1.80 Å and 3 Al at 2.00 to 2.03 Å. Those two atoms are 1.80 Å apart."}}, {"method": "HSE06", "charge": -2, "stable_for_fermi_levels_eV": null, "net_spin_μB": 1, "structure": "One N lies between the sites, with 3 Al at 1.77 to 1.92 Å and 1 N at 2.08 Å. One Ga lies on a 4-fold site of Al, with 4 N at 1.93 to 1.97 Å. Those two atoms are 2.84 Å apart. Of the host's other atoms, these have drawn together: Al–N from 3.08 to 1.96 Å. Of the host's other atoms, these have drawn apart: Al–N from 1.90 to 3.11 Å. Its largest moments, in μB, are 0.42 on N and 0.39 on N.", "energy_eV": {"HSE06": -3614.056}, "of_which_Kumagai_Oba_correction_eV": 0.606}, {"method": "HSE06", "charge": -3, "stable_for_fermi_levels_eV": [4.98, 5.6], "net_spin_μB": 0, "structure": "One N lies between the sites, with 5 Al at 1.77 to 2.04 Å. One Ga lies on a 4-fold site of Al, with 4 N at 1.93 to 1.97 Å. Those two atoms are 2.73 Å apart. Of the host's other atoms, these have drawn together: Al–N from 3.08 to 1.89 Å. Of the host's other atoms, these have drawn apart: Al–N from 1.90 to 3.14 Å.", "energy_eV": {"HSE06": -3609.852}, "of_which_Kumagai_Oba_correction_eV": 1.446, "nearest_atoms": ["N 0.99 0.57 -0.75", "Ga -0.99 -0.57 0.75", "Al 2.02 1.17 -2.06", "N 0.53 -1.64 0.24", "N -1.14 1.28 0.24", "N -2.60 -1.49 0.10", "N -1.00 -0.58 2.71", "Al 2.00 -0.42 0.64", "Al 0.65 1.94 0.64", "Al 0.64 -1.22 -1.63", "Al -0.74 1.17 -1.64", "N 2.35 1.35 1.06", "N 2.23 -0.65 -2.60", "N 0.55 2.26 -2.60"], "next_state_found": {"method": "HSE06", "higher_by_eV": {"HSE06": 0.08}, "net_spin_μB": 0, "structure": "One N lies between the sites, with 1 Ga at 1.82 Å, 4 Al at 1.98 to 2.03 Å and 5 N at 2.39 to 2.58 Å. One Ga lies on a 4-fold site of Al, with 4 N at 1.82 to 1.98 Å. Those two atoms are 1.82 Å apart. Of the host's other atoms, these have drawn together: Al–N from 3.08 to 1.90 Å."}}], "search": {"charges_tried": [-5, -4, -3, -2, -1, 0, 1, 2, 3, 4, 5], "r2SCAN_relaxations_in_the_small_cell": 699, "r2SCAN_relaxations_in_the_main_cell": 97, "HSE06_relaxations": 41}, "host_crystal": {"lattice": "relaxed in r²SCAN", "primitive_cell_Å": ["3.1066 0.0000 0.0000", "-1.5533 2.6904 0.0000", "0.0000 0.0000 4.9785"], "atoms_Å": ["Al 0.0000 1.7936 0.0010", "Al 1.5533 0.8968 2.4902", "N 0.0000 1.7936 1.9008", "N 1.5533 0.8968 4.3900"], "static_permittivity_in_r2SCAN_xx_yy_zz": [7.7, 7.7, 9.1], "supercells": {"small": {"atoms": 72, "nearest_image_Å": 9.6}, "main": {"atoms": 160, "nearest_image_Å": 12.4, "matrix": [[-4, 0, 0], [1, -2, 2], [2, 5, 0]], "k_point": [0.188, 0.145, 0.25]}, "large": {"atoms": 320, "nearest_image_Å": 15.9}}}, "run_times": ["search of many r²SCAN relaxations, four at a time, in the small cell, 15 runs (72 to 73 atoms): 453 to 1,017 s each on 16 vCPUs (AMD EPYC).", "r²SCAN relaxation, in the main cell, 98 runs: 26 to 212 s each on 8 vCPUs (AMD EPYC, Intel Xeon).", "HSE06 band edges, in the primitive cell (4 atoms): 8 s on 32 vCPUs (AMD EPYC).", "r²SCAN band edges, in the primitive cell, 2 runs (4 atoms): 6 to 10 s each on 32 vCPUs (AMD EPYC).", "HSE06 relaxation, in the main cell, 42 runs: 5 to 21 s each on one H100.", "r²SCAN relaxation, in the large cell: 29 s on 32 vCPUs (AMD EPYC).", "r²SCAN relaxation, in the large cell, 6 runs: 5 to 8 s each on one H100.", "PBE0 relaxation, in the main cell, 7 runs: 4 to 8 s each on one H100.", "PBE0 band edges, in the primitive cell (4 atoms): 9 s on 32 vCPUs (AMD EPYC)."]}